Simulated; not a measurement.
{"formula": "Y2IrAl4Ge2", "space_group": "I4/mmm", "property": "electron–phonon coupling and superconductivity", "method": {"name": "Harmonic phonons and their coupling to the electrons by linear response in r²SCAN, without spin–orbit coupling, and then the isotropic Eliashberg equations, with an assumed μ* of 0.13, the conventional value (arXiv:cond-mat/9604124), which we take at the phonons' root mean square energy", "program": "dft", "known_error": "In our tests on 39 superconductors it gave 0.3 to 5.5 times the measured transition temperature, and typically 1.3 times, on 20 its λ was typically 1.5 times the value inferred from experiment, and a few metals that hardly superconduct, or don't, got transitions of up to 12 K."}, "notes": ["The mesh of phonons stands for a supercell 13 Å wide. The electrons' smearing of 0.4 eV, with which the phonons were calculated, can hide a weak charge-density wave. For the sums over the Fermi surface, the phonons and their coupling were interpolated onto a much denser mesh.", "Spin–orbit coupling is left out, which may matter with Ir.", "A transition temperature of zero means that none was found down to 0.1 K."], "caution": "Some of these results are doubtful; see the notes after them.", "values": {"electron_phonon_coupling_lambda": 0.23, "lambda_by_the_element_that_moves": {"Y": 0.08, "Ir": 0.03, "Al": 0.05, "Ge": 0.08}, "three_lowest_branches_share_of_lambda_percent": 17, "most_strongly_coupled_share_of_the_zone_that_gives_half_of_lambda_percent": 42, "superconducting_temperature_K": 0.0, "superconducting_temperature_at_other_mu_star_K": {"0.10": 0, "0.16": 0}, "superconducting_temperature_anisotropic_K": 0.0, "sommerfeld_coefficient_with_phonon_enhancement_mJ_per_K2_per_mol_of_formula_units": 5.6, "states_of_both_spins_at_fermi_level_per_eV_per_atom": 0.22, "plasma_energy_eV": 3.2, "root_mean_square_fermi_speed_1e6_m_per_s": 0.59, "coupling_weighted_logarithmic_mean_phonon_energy_meV": 18, "coupling_weighted_root_mean_square_phonon_energy_meV": 21, "lambda_times_mean_square_phonon_energy_meV2": 100, "phonon_energy_below_which_half_of_lambda_lies_meV": 18, "highest_phonon_energy_meV": 54}, "structure": {"cell": {"a": 4.205, "c": 19.559}, "sites": [["Y", "4e", 0, 0, 0.1845], ["Ir", "2a", 0, 0, 0], ["Al", "8g", 0, 0.5, 0.0683], ["Ge", "4e", 0, 0, 0.3362]], "relaxed_in": "r²SCAN", "starting_structure": "a guess, made by putting other elements into another crystal's structure, and relaxing or resizing it with learned potentials"}, "ground_state": {"method": "r²SCAN", "program": "dft", "energy_above_hull_meV_per_atom": 0, "magnetic_order": "none"}, "notes_on_the_results": {"notes": ["With an eighth of the points on the mesh for the Fermi surface, λ comes out within 1%. The full mesh's density of states is within 3% of the converged one. The phonons' own mesh wasn't refined. The phonons were calculated directly at none of the wavevectors that would double the primitive cell, so an instability there could be missed."]}, "run_times": {"this_property": ["r²SCAN single point, 2 runs (9 atoms): 5 s (64 k-points) and 12 s (576 k-points) on 4 vCPUs (Intel Xeon).", "r²SCAN relaxation (9 atoms, 243 k-points, 4 steps): 21 s on 4 vCPUs (Intel Xeon).", "r²SCAN DFPT electron–phonon coupling with its ground state, Boltzmann resistivity and Eliashberg equations (9 atoms, 243 k-points, 9-point q-mesh, 4,608-point fine k- and q-mesh): 25 min on 60 vCPUs (Intel Xeon).", "Together these used 25 vCPU-hours."]}}